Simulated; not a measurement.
{"formula": "Ni6SiAs", "space_group": "P4/mmm", "property": "Bader charges", "method": {"name": "r²SCAN, with Bader's analysis of the density", "program": "our DFT code", "known_error": "In our tests on over 100 crystals, our DFT code's and VASP's mean charges of an element differed by 0.01 e in the median, and by about 0.3 e at most, in perchlorates, where our DFT code's match a calculation with all the electrons."}, "notes": ["Sites are numbered by element in the order of the structure's list, and are given only where an element's atoms differ by 0.05 e or more.", "A Bader charge is not an oxidation state: in a salt it's usually smaller, and in an alloy it also counts how the atoms share the space.", "Our own script averages the atoms' charges, and gives any maximum of the density on a bond between two like atoms of a non-metal or metalloid to those atoms.", "Electrons between the atoms, as in an electride, count as an atom's unless the density has a maximum there."], "values": {"mean_charges_e": {"Ni": -0.05, "Si": 0.45, "As": -0.16}, "charges_of_unlike_sites_e": {"Ni1": -0.11, "Ni2": 0.04, "Ni3": -0.06}, "mean_basin_volumes_Å3": {"Ni": 10.3, "Si": 10.8, "As": 13.8}}, "structure": {"cell": {"a": 3.504, "c": 7.03}, "sites": [["Ni", "1a", 0, 0, 0], ["Ni", "1b", 0, 0, 0.5], ["Ni", "4i", 0, 0.5, 0.2427], ["Si", "1c", 0.5, 0.5, 0], ["As", "1d", 0.5, 0.5, 0.5]], "relaxed_in": "r²SCAN", "starting_structure": "a calculated one, made by putting other elements into a structure from the Materials Project or the Crystallography Open Database and relaxing it with the learned potential PET-OMat"}, "ground_state": {"method": "r²SCAN", "program": "our DFT code", "energy_above_hull_meV_per_atom": 35, "magnetic_order": "none"}, "run_times": {"this_property": ["Our DFT code, r²SCAN single point with Bader charges (8 atoms, 980 k-points): 29 s on 4 vCPUs (AMD EPYC)."]}}